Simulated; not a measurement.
{"formula": "TlEuS2", "space_group": "R-3m", "property": "dilute substitutional solute", "of": {"solute": "Cu"}, "method": {"name": "r²SCAN+rVV10 supercell, relaxed in a fixed cell and corrected for its strain", "program": "dft", "known_error": "In pure non-magnetic metals, plain r²SCAN missed 22 measured heats of solution by 0.13 eV on average and up to 0.5, 32 changes of volume by 0.6 Å³ and up to 3.8, with transition metals' the worst, and 18 bindings with a vacancy by 0.07 eV and up to 0.2, and all three heats at saturation were 0.3 to 0.7 eV too high; no compound was checked; no magnet was checked in this functional."}, "notes": ["One atom of Cu took the place of one of Tl or Eu or S in an antiferromagnetic supercell of 56 atoms that repeats every 11.0 Å, and the atoms were relaxed in the fixed cell. Each of three unlike sites was calculated.", "The values leave out spin–orbit coupling.", "The remaining notes are on the crystal's structure and ground state.", "r²SCAN can make the volume of a compound of divalent Eu 5% too small. It also binds trivalent Eu too weakly, by about 0.6 eV for each Eu atom beyond its usual error, in our test against measurement."], "caution": "Some of these results are doubtful; see the notes after them.", "structure": {"cell": {"a": 4.145, "c": 21.399}, "sites": [["Tl", "3a", 0, 0, 0], ["Eu", "3b", 0, 0, 0.5], ["S", "6c", 0, 0, 0.2362]], "relaxed_in": "r²SCAN+rVV10", "starting_structure": "a calculated one from the Materials Project"}, "values": {"heat_of_solution_from_its_element_eV": null, "heat_of_solution_at_saturation_eV": null, "change_of_volume_Å3_per_solute_atom": null}, "ground_state": {"method": "r²SCAN+rVV10", "program": "dft", "energy_above_hull_meV_per_atom": 34, "magnetic_order": "antiferromagnetic"}, "notes_on_the_results": {"notes": ["With the Cu on S, a check fails. Of the 37 atoms over 5.0 Å away, it moves 1 by more than the 0.5 Å that is allowed. The largest such move is Eu's 0.52 Å, so the supercell may be too small for it, or the crystal unstable. So the numbers below are only as calculated, and none counts as a value.", "Its heat of solution on Tl is 0.62 eV, counted from fcc Cu (space group Fm-3m). By these energies the host lies above a mixture of other phases, and so can't grow in equilibrium. The conditions that those would set stand in for its growth, and of them the one that favours the solute most is taken, with a chemical potential, counted from the element at 0 K, of −0.63 eV for Tl, in equilibrium with solid TlS from the Materials Project, solid TlEu₂S₃ (structure by analogy) and solid Eu₃S₄ from the Materials Project. The heat would be 1.03 eV on Eu and 1.22 eV on S, in the growth that favours each. At saturation the heat on Tl is 1.33 eV, with chemical potentials, counted from the elements at 0 K, of −0.71 eV for Cu and −0.63 eV for Tl, in equilibrium with solid TlEu₂S₃ (structure by analogy) and solid Eu₂CuS₃ (structure by analogy). That heat depends on how stable solid TlEu₂S₃ and solid Eu₂CuS₃ really are, for which only a predicted structure was used. The higher the heat at saturation, the less dissolves. The host lies 34 meV per atom above its competing phases of other formulas, and is taken as level with them for the chemical potentials, which is a convention: setting them by the host and some of those phases could move a heat by many times that much.", "With the Cu on Tl, relaxing moves the nearest atoms: 6 S by between 0.38 Å inwards and 0.04 Å outwards. The Cu ends 1.53 Å off the site, and as nearest neighbours has 3 S at 2.32 Å. By the cell's stress and the host's bulk modulus, each atom of Cu would shrink the crystal by 11.4 Å³, or 43% of a mean atom's volume. One Tl lies 8.6 Å away, about as far as the supercell reaches, yet its bond to one S, which is 6.5 Å from the defect, goes from 3.17 to 3.28 Å. So the distortion may be that of the defect and its copies together, and a lone one's may differ. The Cu has a moment of 0.10 μB. A real solute's may fluctuate or be screened, which this calculation can't show, and its size and heat depend on it.", "On Eu the Cu would change the volume by −25.6 Å³, has a moment of 0.54 μB, and has 6 S at 2.53 Å.", "No site between the atoms was calculated. Each cell was relaxed again after the Cu had been pushed 0.3 Å off its place, so that no symmetry could hold it. That lowered the cell's energy by 0.99 eV for the lone Cu on Tl, and the results above are for that form. A lower form may still have been missed. Zero-point motion and the entropy of vibrations are left out.", "The remaining notes are on the crystal's structure and ground state.", "Its Eu has a moment of about 6 μB, which marks it as trivalent, or nearly so. The real trivalent ion has no moment in its ground state, since its orbital moment, which is left out here, cancels its spin. r²SCAN+rVV10 also puts its one empty majority-spin 4f level at or just above the Fermi level, which closes any real gap or makes it far too narrow.", "r²SCAN puts europium's filled 4f states too high, which often closes a gap. In that functional the crystal's electrons nearly fill whole bands, so the real one may well be a semiconductor.", "r²SCAN+rVV10 can choose the wrong magnetic order in a metal."]}, "run_times": {"this_property": ["Choice of a supercell: 2 s on 16 vCPUs (Intel Xeon).", "r²SCAN+rVV10 single point, 12 runs (spin-polarised): from 55 s (56 atoms, 12 k-points) to 22 min (56 atoms, 120 k-points) on 16 vCPUs, summing to 48 min.", "r²SCAN+rVV10 single point, 3 runs (56 atoms, 120 k-points, spin-polarised): 8.6 to 12 min each on 32 vCPUs (Intel Xeon), summing to 33 min.", "r²SCAN+rVV10 relaxation in a fixed cell, 10 runs (56 atoms, 12 k-points, spin-polarised): from 1.9 min (4 steps) to 12 min (16 steps) on 16 vCPUs (Intel Xeon), summing to 51 min.", "Together these used 44 vCPU-hours.", "Its runs, timed or not, include those on the perfect crystal, but not any shared ones behind its elements' energies and its competing phases."]}}